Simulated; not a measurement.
{"formula": "Ir2S3", "space_group": "Pbcn", "property": "Bader charges", "method": {"name": "r²SCAN, with Bader's analysis of the density", "program": "our DFT code", "known_error": "In our tests on over 100 crystals, our DFT code's and VASP's mean charges of an element differed by 0.01 e in the median, and by about 0.3 e at most, in perchlorates, where our DFT code's match a calculation with all the electrons."}, "notes": ["A Bader charge is not an oxidation state: in a salt it's usually smaller, and in an alloy it also counts how the atoms share the space.", "Our own script averages the atoms' charges, and gives any maximum of the density on a bond between two like atoms of a non-metal or metalloid to those atoms.", "The values leave out spin–orbit coupling."], "values": {"mean_charges_e": {"Ir": 0.59, "S": -0.39}, "mean_basin_volumes_Å3": {"Ir": 15.6, "S": 15.9}}, "structure": {"cell": {"a": 8.502, "b": 6.028, "c": 6.167}, "sites": [["Ir", "8d", 0.1078, 0.2493, 0.0298], ["S", "4c", 0, 0.5451, 0.25], ["S", "8d", 0.1502, 0.1093, 0.391]], "relaxed_in": "r²SCAN", "starting_structure": "a calculated one from the Materials Project"}, "ground_state": {"method": "r²SCAN", "program": "our DFT code", "energy_above_hull_meV_per_atom": 0, "magnetic_order": "none"}, "notes_on_the_results": {"notes": ["The remaining notes are on the crystal's structure and ground state.", "At its size, the gap in r²SCAN is typically 20 to 40% too narrow, by our tests, and can be under half the real one."]}, "run_times": {"this_property": ["Our DFT code, r²SCAN single point with Bader charges (20 atoms, 108 k-points): 15 s on 4 vCPUs (AMD EPYC)."]}}